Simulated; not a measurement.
{"series": "Atoms on a site of Mo, beside a vacancy on a site of S, in monolayer MoSSe", "what_changes": "what is put in", "about": "These values are gathered from the members' own records, and the series may have further members that aren't given here. A pair of members is compared in the methods that have both. The methods disagree on it if two put it in opposite orders, each by more than any stated margin, and it's otherwise too close to tell if one is within that margin. Signs are counted likewise. A percentage is null where the mean size is within the margin. Agreement between methods doesn't show that they're right.", "quantities": [{"quantity": "the neutral defect's formation energy, with every element from its own phase, in eV", "methods_and_checks": ["Plane-wave DFT, of single defects or pairs in free-standing monolayers, in cells of 72 to 252 sites at Γ, with no spin–orbit coupling. Each charge's lowest shape and spin was searched for, and charged cells are corrected to a lone defect. HSE06, r²SCAN+rVV10 and rev-vdW-DF2 are relaxed on their own lattices. The screened hybrid, whose exact exchange follows the sheet's screening, is a single point on HSE06's structure. X_Y is X on a site of Y, v a vacancy, ad an adatom and i an interstitial. The levels missed their lab check, by about 15% of the gap against 12 that were measured on substrates, and ordered those no better than chance. HSE06's type of doping was right in 24 of 26 cases. No formation energy was checked against a measurement."], "members": [{"member": "v_Mo–v_S", "HSE06": 8.06, "r²SCAN+rVV10": 7.62, "rev-vdW-DF2": 7.27}, {"member": "Nb_Mo–v_S", "HSE06": 2.34, "r²SCAN+rVV10": 2.45, "rev-vdW-DF2": 2.52}], "agreement": {"margin": 0.1, "all methods": {"on_each_member's_sign": {"agree": 2, "disagree": 0}, "on_each_pair's_order": {"agree": 1, "disagree": 0}}, "r²SCAN+rVV10 against HSE06": {"on_each_member's_sign": {"agree": 2, "disagree": 0}, "on_each_pair's_order": {"agree": 1, "disagree": 0}, "mean_difference": -0.165, "mean_absolute_difference_as_percent_of_the_mean_size": 5.3, "mean_absolute_difference_in_changes_between_members_as_percent_of_their_mean_size": 9.6}, "rev-vdW-DF2 against HSE06": {"on_each_member's_sign": {"agree": 2, "disagree": 0}, "on_each_pair's_order": {"agree": 1, "disagree": 0}, "mean_difference": -0.305, "mean_absolute_difference_as_percent_of_the_mean_size": 9.3, "mean_absolute_difference_in_changes_between_members_as_percent_of_their_mean_size": 17.0}}}, {"quantity": "the (+1/0) level, in eV above the middle of each method's own gap", "methods_and_checks": ["Plane-wave DFT, of single defects or pairs in free-standing monolayers, in cells of 72 to 252 sites at Γ, with no spin–orbit coupling. Each charge's lowest shape and spin was searched for, and charged cells are corrected to a lone defect. HSE06, r²SCAN+rVV10 and rev-vdW-DF2 are relaxed on their own lattices. The screened hybrid, whose exact exchange follows the sheet's screening, is a single point on HSE06's structure. X_Y is X on a site of Y, v a vacancy, ad an adatom and i an interstitial. The levels missed their lab check, by about 15% of the gap against 12 that were measured on substrates, and ordered those no better than chance. HSE06's type of doping was right in 24 of 26 cases. No formation energy was checked against a measurement."], "members": [{"member": "v_Mo–v_S", "note": "HSE06's gap is 2.10 eV. At the charge +1 the same atoms were 0.3 eV lower as another defect, in r²SCAN+rVV10's rough search, which isn't counted.", "HSE06": -0.84, "screened hybrid": -0.81, "r²SCAN+rVV10": -0.82, "rev-vdW-DF2": -0.82}, {"member": "Nb_Mo–v_S", "note": "HSE06's gap is 2.10 eV.", "HSE06": -1.18, "screened hybrid": -1.14, "r²SCAN+rVV10": -1.06, "rev-vdW-DF2": -1.05}], "agreement": {"margin": 0.1, "all methods": {"on_each_member's_sign": {"agree": 2, "disagree": 0}, "on_each_pair's_order": {"agree": 1, "disagree": 0}}, "screened hybrid against HSE06": {"on_each_member's_sign": {"agree": 2, "disagree": 0}, "on_each_pair's_order": {"agree": 1, "disagree": 0}, "mean_difference": 0.035, "mean_absolute_difference_as_percent_of_the_mean_size": 3.5, "mean_absolute_difference_in_changes_between_members_as_percent_of_their_mean_size": 2.9}, "r²SCAN+rVV10 against HSE06": {"on_each_member's_sign": {"agree": 2, "disagree": 0}, "on_each_pair's_order": {"agree": 1, "disagree": 0}, "mean_difference": 0.07, "mean_absolute_difference_as_percent_of_the_mean_size": 6.9, "mean_absolute_difference_in_changes_between_members_as_percent_of_their_mean_size": 29.4}, "rev-vdW-DF2 against HSE06": {"on_each_member's_sign": {"agree": 2, "disagree": 0}, "on_each_pair's_order": {"agree": 1, "disagree": 0}, "mean_difference": 0.075, "mean_absolute_difference_as_percent_of_the_mean_size": 7.4, "mean_absolute_difference_in_changes_between_members_as_percent_of_their_mean_size": 32.4}}}, {"quantity": "the (0/-1) level, in eV above the middle of each method's own gap", "methods_and_checks": ["Plane-wave DFT, of single defects or pairs in free-standing monolayers, in cells of 72 to 252 sites at Γ, with no spin–orbit coupling. Each charge's lowest shape and spin was searched for, and charged cells are corrected to a lone defect. HSE06, r²SCAN+rVV10 and rev-vdW-DF2 are relaxed on their own lattices. The screened hybrid, whose exact exchange follows the sheet's screening, is a single point on HSE06's structure. X_Y is X on a site of Y, v a vacancy, ad an adatom and i an interstitial. The levels missed their lab check, by about 15% of the gap against 12 that were measured on substrates, and ordered those no better than chance. HSE06's type of doping was right in 24 of 26 cases. No formation energy was checked against a measurement."], "members": [{"member": "v_Mo–v_S", "note": "HSE06's gap is 2.10 eV.", "HSE06": 0.14, "screened hybrid": 0.18, "r²SCAN+rVV10": 0.18}, {"member": "Nb_Mo–v_S", "note": "HSE06's gap is 2.10 eV.", "HSE06": -0.12, "screened hybrid": -0.12, "r²SCAN+rVV10": -0.1, "rev-vdW-DF2": -0.16}], "agreement": {"margin": 0.1, "all methods": {"on_each_member's_sign": {"agree": 1, "disagree": 0, "too_close_to_tell": 1}, "on_each_pair's_order": {"agree": 1, "disagree": 0}}, "screened hybrid against HSE06": {"on_each_member's_sign": {"agree": 2, "disagree": 0}, "on_each_pair's_order": {"agree": 1, "disagree": 0}, "mean_difference": 0.02, "mean_absolute_difference_as_percent_of_the_mean_size": 15.4, "mean_absolute_difference_in_changes_between_members_as_percent_of_their_mean_size": 15.4}, "r²SCAN+rVV10 against HSE06": {"on_each_member's_sign": {"agree": 1, "disagree": 0, "too_close_to_tell": 1}, "on_each_pair's_order": {"agree": 1, "disagree": 0}, "mean_difference": 0.03, "mean_absolute_difference_as_percent_of_the_mean_size": 23.1, "mean_absolute_difference_in_changes_between_members_as_percent_of_their_mean_size": 7.7}}}]}